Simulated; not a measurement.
{"series": "surface segregation, as the face changes (dopant: Ge; its sublattice: cation sites; crystal: GaN; cover: none)", "what_changes": "the face", "about": "These values are gathered from the members' own records, and the series may have further members that aren't given here. A pair of members is compared in the methods that have both. The methods disagree on it if two put it in opposite orders, each by more than any stated margin, and it's otherwise too close to tell if one is within that margin. Signs are counted likewise. A percentage is null where the mean size is within the margin. Agreement between methods doesn't show that they're right.", "quantities": [{"quantity": "the segregation energy from a deep layer to the lowest site in the outermost layer of the atoms that it replaces, with any cover left in place, in eV", "methods_and_checks": ["Plane-wave PAW DFT on slabs in the DFT code, with no zero-point terms. The structures were relaxed with r²SCAN+rVV10, and any other method is a single point on those. This sort of step missed our check against measurements. Against 6 measured segregation enthalpies on Si(001) and Ge(001), r²SCAN+rVV10 was off by 0.29 eV on average (53% of their mean size), and too low in 4. On the same structures the error was 0.30 eV (53%) in HSE06-D3(BJ), 0.26 eV (47%) in rev-vdW-DF2, 0.28 eV (51%) in RPBE. Of 9 differences over 0.3 eV between those cases, r²SCAN+rVV10 had the right sign in 8, and was off by 0.39 eV (72%) on average. The references are all one laboratory's, from growth that may not have reached equilibrium, and no compound was checked. RPBE has no dispersion term, so can put a state that dispersion binds, as it does a large adsorbed molecule, far too high. The methods' agreement is therefore also counted without it. "], "members": [{"member": "(000-1)-2×2 with metal adatoms", "note": "Its own record lists a doubt. Its deep reference's carrier is trapped far from the dopant, so the value depends on that depth.", "r²SCAN+rVV10": 0.09, "HSE06-D3(BJ)": 0.26, "rev-vdW-DF2": -0.01, "RPBE": 0.02}, {"member": "(0001)-2×2 with metal adatoms", "note": "Its own record lists a doubt.", "r²SCAN+rVV10": -1.92, "HSE06-D3(BJ)": -2.14, "rev-vdW-DF2": -1.45, "RPBE": -1.48}, {"member": "(10-10)", "note": "Its own record lists a doubt. Its deep reference's carrier is trapped far from the dopant, so the value depends on that depth.", "r²SCAN+rVV10": -1.09, "HSE06-D3(BJ)": -1.11, "rev-vdW-DF2": -0.99, "RPBE": -0.97}, {"member": "(11-20)", "note": "Its own record lists a doubt. Its deep reference's carrier is trapped far from the dopant, so the value depends on that depth.", "r²SCAN+rVV10": -1.4, "HSE06-D3(BJ)": -1.46, "rev-vdW-DF2": -1.21, "RPBE": -1.17}], "agreement": {"margin": 0.03, "all methods but RPBE": {"on_each_member's_sign": {"agree": 3, "disagree": 0, "too_close_to_tell": 1}, "on_each_pair's_order": {"agree": 6, "disagree": 0}}, "all methods": {"on_each_member's_sign": {"agree": 3, "disagree": 0, "too_close_to_tell": 1}, "on_each_pair's_order": {"agree": 6, "disagree": 0}}, "HSE06-D3(BJ) against r²SCAN+rVV10": {"on_each_member's_sign": {"agree": 4, "disagree": 0}, "on_each_pair's_order": {"agree": 6, "disagree": 0}, "mean_difference": -0.0325, "mean_absolute_difference_as_percent_of_the_mean_size": 10.4, "mean_absolute_difference_in_changes_between_members_as_percent_of_their_mean_size": 19.1}, "rev-vdW-DF2 against r²SCAN+rVV10": {"on_each_member's_sign": {"agree": 3, "disagree": 0, "too_close_to_tell": 1}, "on_each_pair's_order": {"agree": 6, "disagree": 0}, "mean_difference": 0.165, "mean_absolute_difference_as_percent_of_the_mean_size": 19.1, "mean_absolute_difference_in_changes_between_members_as_percent_of_their_mean_size": 28.4}, "RPBE against r²SCAN+rVV10": {"on_each_member's_sign": {"agree": 3, "disagree": 0, "too_close_to_tell": 1}, "on_each_pair's_order": {"agree": 6, "disagree": 0}, "mean_difference": 0.18, "mean_absolute_difference_as_percent_of_the_mean_size": 19.1, "mean_absolute_difference_in_changes_between_members_as_percent_of_their_mean_size": 25.9}}}, {"quantity": "the segregation energy from a deep layer to the lowest site in the second outermost layer of the atoms that it replaces, with any cover left in place, in eV", "methods_and_checks": ["Plane-wave PAW DFT on slabs in the DFT code, with no zero-point terms. The structures were relaxed with r²SCAN+rVV10, and any other method is a single point on those. This sort of step missed our check against measurements. Against 6 measured segregation enthalpies on Si(001) and Ge(001), r²SCAN+rVV10 was off by 0.29 eV on average (53% of their mean size), and too low in 4. On the same structures the error was 0.30 eV (53%) in HSE06-D3(BJ), 0.26 eV (47%) in rev-vdW-DF2, 0.28 eV (51%) in RPBE. Of 9 differences over 0.3 eV between those cases, r²SCAN+rVV10 had the right sign in 8, and was off by 0.39 eV (72%) on average. The references are all one laboratory's, from growth that may not have reached equilibrium, and no compound was checked. RPBE has no dispersion term, so can put a state that dispersion binds, as it does a large adsorbed molecule, far too high. The methods' agreement is therefore also counted without it. "], "members": [{"member": "(000-1)-2×2 with metal adatoms", "note": "Its own record lists a doubt. Its deep reference's carrier is trapped far from the dopant, so the value depends on that depth.", "r²SCAN+rVV10": -0.62, "HSE06-D3(BJ)": -0.6, "rev-vdW-DF2": -0.64, "RPBE": -0.66}, {"member": "(0001)-2×2 with metal adatoms", "note": "Its own record lists a doubt. The program warned of one of its states in rev-vdW-DF2 and RPBE.", "r²SCAN+rVV10": -1.23, "HSE06-D3(BJ)": -1.4, "rev-vdW-DF2": -1.05, "RPBE": -1.07}, {"member": "(10-10)", "note": "Its own record lists a doubt. Its deep reference's carrier is trapped far from the dopant, so the value depends on that depth.", "r²SCAN+rVV10": -0.97, "HSE06-D3(BJ)": -1.03, "rev-vdW-DF2": -0.86, "RPBE": -0.87}, {"member": "(11-20)", "note": "Its own record lists a doubt. Its deep reference's carrier is trapped far from the dopant, so the value depends on that depth.", "r²SCAN+rVV10": -0.62, "HSE06-D3(BJ)": -0.68, "rev-vdW-DF2": -0.51, "RPBE": -0.51}], "agreement": {"margin": 0.03, "all methods but RPBE": {"on_each_member's_sign": {"agree": 4, "disagree": 0}, "on_each_pair's_order": {"agree": 5, "disagree": 1}}, "all methods": {"on_each_member's_sign": {"agree": 4, "disagree": 0}, "on_each_pair's_order": {"agree": 5, "disagree": 1}}, "HSE06-D3(BJ) against r²SCAN+rVV10": {"on_each_member's_sign": {"agree": 4, "disagree": 0}, "on_each_pair's_order": {"agree": 5, "disagree": 0, "too_close_to_tell": 1}, "mean_difference": -0.0675, "mean_absolute_difference_as_percent_of_the_mean_size": 9.0, "mean_absolute_difference_in_changes_between_members_as_percent_of_their_mean_size": 26.1}, "rev-vdW-DF2 against r²SCAN+rVV10": {"on_each_member's_sign": {"agree": 4, "disagree": 0}, "on_each_pair's_order": {"agree": 5, "disagree": 0, "too_close_to_tell": 1}, "mean_difference": 0.095, "mean_absolute_difference_as_percent_of_the_mean_size": 12.2, "mean_absolute_difference_in_changes_between_members_as_percent_of_their_mean_size": 27.5}, "RPBE against r²SCAN+rVV10": {"on_each_member's_sign": {"agree": 4, "disagree": 0}, "on_each_pair's_order": {"agree": 5, "disagree": 0, "too_close_to_tell": 1}, "mean_difference": 0.0825, "mean_absolute_difference_as_percent_of_the_mean_size": 11.9, "mean_absolute_difference_in_changes_between_members_as_percent_of_their_mean_size": 28.0}}}]}